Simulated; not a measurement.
{"series": "As on B's site in different crystals", "what_changes": "the host, in order of its band gap", "about": "These values are gathered from the members' own records, and the series may have further members that aren't given here. A pair of members is compared in the methods that have both. The methods disagree on it if two put it in opposite orders, each by more than any stated margin, and it's otherwise too close to tell if one is within that margin. Signs are counted likewise. A percentage is null where the mean size is within the margin. Agreement between methods doesn't show that they're right.", "quantities": [{"quantity": "the donor level, at which it stops being positive, in eV below the conduction-band bottom", "methods_and_checks": ["Each member is one guest atom in a supercell at one k-point, corrected for the cell's size, and usually by a larger cell in r²SCAN, which in narrow gaps has four. With VASP its structures were searched for in PBEsol and relaxed in r²SCAN, with rVV10 where that is named. The hybrids HSE06 and DD-RSH-CAM, in our DFT code, start mainly from those and from each other's, and r²SCAN's levels are set against HSE06's band edges, so the three aren't independent. Spin–orbit coupling is left out. Where an element has several sites, members may be on different ones. A value that isn't settled is left out, and the members' own records have further doubts. On 104 measured levels r²SCAN was 14% of the gap off on average, which passed our mark. It missed on 3d metals on a site and in Ge. On 105 measured levels HSE06 was 13% of the gap off on average, which passed our mark. It missed on 3d metals on a site, on interstitials and in Ge. On 98 measured levels DD-RSH-CAM was 16% of the gap off on average, which passed our mark. It missed on 3d metals on a site, on interstitials, in Ge, on single acceptors, on interstitial hydrogen and on 3d metals. The tests of the method as it's run here weren't blind: the calculation, and our rules for which values count, were refined after results on those cases had been seen, though nothing was fitted to them. In earlier blind tests against measurement, all three passed our mark on hydrogen and missed it on single donors, and r²SCAN passed it on 3d metals and missed it on single acceptors. A level in the gap is never negative, so the tally of signs says nothing here."], "members": [{"member": "BP (F-43m)", "note": "It isn't settled in DD-RSH-CAM.", "r²SCAN": 0.48, "HSE06": 0.49}, {"member": "Al7BN8 (Cm)", "note": "It is (+2/0) in each method.", "r²SCAN": 2.42, "HSE06": 2.44, "DD-RSH-CAM": 2.64}, {"member": "BN (P6_3/mmc)", "r²SCAN+rVV10": 4.65, "HSE06": 4.66, "DD-RSH-CAM": 5.14}, {"member": "BN (F-43m)", "r²SCAN": 1.37, "HSE06": 1.48, "DD-RSH-CAM": 1.66}], "agreement": {"margin": 0.05, "all methods": {"on_each_member's_sign": {"agree": 4, "disagree": 0}, "on_each_pair's_order": {"agree": 5, "disagree": 0}}, "r²SCAN against HSE06": {"on_each_member's_sign": {"agree": 3, "disagree": 0}, "on_each_pair's_order": {"agree": 3, "disagree": 0}, "mean_difference": -0.0467, "mean_absolute_difference_as_percent_of_the_mean_size": 3.2, "mean_absolute_difference_in_changes_between_members_as_percent_of_their_mean_size": 5.1}, "DD-RSH-CAM against HSE06": {"on_each_member's_sign": {"agree": 3, "disagree": 0}, "on_each_pair's_order": {"agree": 3, "disagree": 0}, "mean_difference": 0.287, "mean_absolute_difference_as_percent_of_the_mean_size": 10.0, "mean_absolute_difference_in_changes_between_members_as_percent_of_their_mean_size": 9.4}}}, {"quantity": "the acceptor level, at which it turns negative, in eV above the valence-band top", "methods_and_checks": ["Each member is one guest atom in a supercell at one k-point, corrected for the cell's size, and usually by a larger cell in r²SCAN, which in narrow gaps has four. With VASP its structures were searched for in PBEsol and relaxed in r²SCAN, with rVV10 where that is named. The hybrids HSE06 and DD-RSH-CAM, in our DFT code, start mainly from those and from each other's, and r²SCAN's levels are set against HSE06's band edges, so the three aren't independent. Spin–orbit coupling is left out. Where an element has several sites, members may be on different ones. A value that isn't settled is left out, and the members' own records have further doubts. On 104 measured levels r²SCAN was 14% of the gap off on average, which passed our mark. It missed on 3d metals on a site and in Ge. On 105 measured levels HSE06 was 13% of the gap off on average, which passed our mark. It missed on 3d metals on a site, on interstitials and in Ge. On 98 measured levels DD-RSH-CAM was 16% of the gap off on average, which passed our mark. It missed on 3d metals on a site, on interstitials, in Ge, on single acceptors, on interstitial hydrogen and on 3d metals. The tests of the method as it's run here weren't blind: the calculation, and our rules for which values count, were refined after results on those cases had been seen, though nothing was fitted to them. In earlier blind tests against measurement, all three passed our mark on hydrogen and missed it on single donors, and r²SCAN passed it on 3d metals and missed it on single acceptors. A level in the gap is never negative, so the tally of signs says nothing here."], "members": [{"member": "BP (F-43m)", "note": "None is counted, though there may be one, in r²SCAN and HSE06. It isn't settled in DD-RSH-CAM."}, {"member": "Al7BN8 (Cm)", "note": "It is (0/−2) in each method.", "r²SCAN": 3.97, "HSE06": 3.85, "DD-RSH-CAM": 4.43}, {"member": "BN (P6_3/mmc)", "note": "It is (0/−2) in each method.", "r²SCAN+rVV10": 5.12, "HSE06": 5.19, "DD-RSH-CAM": 6.08}, {"member": "BN (F-43m)", "note": "None is counted, though there may be one, in each method."}], "agreement": {"margin": 0.05, "all methods": {"on_each_member's_sign": {"agree": 2, "disagree": 0}, "on_each_pair's_order": {"agree": 1, "disagree": 0}}, "DD-RSH-CAM against HSE06": {"on_each_member's_sign": {"agree": 2, "disagree": 0}, "on_each_pair's_order": {"agree": 1, "disagree": 0}, "mean_difference": 0.735, "mean_absolute_difference_as_percent_of_the_mean_size": 16.3, "mean_absolute_difference_in_changes_between_members_as_percent_of_their_mean_size": 23.1}}}, {"quantity": "formation energy from the elements at 0 K, with the Fermi level in mid-gap, in eV", "methods_and_checks": ["The guest comes from its element at 0 K, and any atom that it replaces returns to its own, so no compound limits their chemical potentials. The Fermi level is in the middle of HSE06's gap, and each method has its own lowest charge there. The elements have r²SCAN's structures and magnetic orders in each method, but for weak moments and moves worth under 0.05 eV, and any change that r²SCAN found in a larger supercell is added in each. Unless it's noted otherwise, the r²SCAN and rev-vdW-DF2 values are VASP's, shifted by our DFT code's difference from it on single points in r²SCAN. The HSE06 value comes from the same code and supercells as its levels, with no dispersion forces. The rev-vdW-DF2 value comes from single points in VASP on r²SCAN's structures and spins, at each charge within 0.5 eV of the lowest in r²SCAN. HSE06's and rev-vdW-DF2's formation energies haven't been checked against measurements."], "members": [{"member": "BP (F-43m)", "note": "The charge in mid-gap is +1 in r²SCAN, +2 in HSE06, +1 in rev-vdW-DF2.", "r²SCAN": 4.4, "HSE06": 4.36, "rev-vdW-DF2": 4.37}, {"member": "Al7BN8 (Cm)", "note": "The charge in mid-gap is +2 in r²SCAN, +2 in HSE06, 0 in rev-vdW-DF2.", "r²SCAN": 2.93, "HSE06": 2.88, "rev-vdW-DF2": 3.11}, {"member": "BN (P6_3/mmc)", "r²SCAN+rVV10": 5.15, "HSE06": 5.29, "rev-vdW-DF2": 5.12}, {"member": "BN (F-43m)", "r²SCAN": 9.85, "HSE06": 9.84, "rev-vdW-DF2": 10.2}], "agreement": {"margin": 0.1, "all methods": {"on_each_member's_sign": {"agree": 4, "disagree": 0}, "on_each_pair's_order": {"agree": 6, "disagree": 0}}, "rev-vdW-DF2 against HSE06": {"on_each_member's_sign": {"agree": 4, "disagree": 0}, "on_each_pair's_order": {"agree": 6, "disagree": 0}, "mean_difference": 0.107, "mean_absolute_difference_as_percent_of_the_mean_size": 3.4, "mean_absolute_difference_in_changes_between_members_as_percent_of_their_mean_size": 8.3}, "r²SCAN against HSE06": {"on_each_member's_sign": {"agree": 3, "disagree": 0}, "on_each_pair's_order": {"agree": 3, "disagree": 0}, "mean_difference": 0.0333, "mean_absolute_difference_as_percent_of_the_mean_size": 0.6, "mean_absolute_difference_in_changes_between_members_as_percent_of_their_mean_size": 0.6}}}]}